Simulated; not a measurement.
{"formula": "HgSb2F12", "space_group": "P-1", "property": "refractive index and optical absorption", "method": {"name": "r²SCAN+rVV10 by independent particles, moved to HSE06's gap, without excitons, local fields, phonons or spin–orbit coupling", "program": "dft", "known_error": "In our tests on 54 crystals with direct gaps over 1.2 eV, it missed the refractive index measured below the gap by 3% on average, while Abbe numbers were about a quarter too high, and absorption near the edge was often only half the measured."}, "notes": ["Local fields would lower the index and the absorption most for light polarised perpendicular to its layers. In our tests on four layered semiconductors, that index less the one within the layers was 0.2 to 0.6 too high, so a large birefringence may be half the real one, and a small one many times too small or of the wrong sign. If p, d or f levels of Hg and Sb form a band edge, spin–orbit coupling mixes them, which can brighten a weak or forbidden transition, though not one that parity forbids, and can shrink the spread between polarisations.", "The onsets rest on HSE06's gap, which is too narrow in such halides, and leave out excitons, which lower a real edge and so take back part of that error. In our tests on five, that gap lay from 1.5 eV under the measured edge of absorption to 0.3 above it.", "The remaining notes are on the crystal's structure and ground state.", "The gap of a halide in r²SCAN+rVV10 is typically 25 to 35% too narrow, by our tests."], "caution": "Some of these results are doubtful; see the notes after them.", "structure": {"cell": {"a": 5.044, "b": 5.473, "c": 8.618, "alpha": 103.39, "beta": 91.65, "gamma": 113.85}, "sites": [["Hg", "1a", 0, 0, 0], ["Sb", "2i", 0.2473, 0.4754, 0.726], ["F", "2i", 0.1491, 0.7485, 0.2774], ["F", "2i", 0.1897, 0.7218, 0.627], ["F", "2i", 0.23, 0.711, 0.9305], ["F", "2i", 0.3023, 0.2534, 0.5439], ["F", "2i", 0.3249, 0.2648, 0.8604], ["F", "2i", 0.3373, 0.2963, 0.224]], "relaxed_in": "r²SCAN+rVV10", "starting_structure": "a guess, made by putting other elements into another crystal's structure, and relaxing or resizing it with learned potentials"}, "values": {"refractive_index_at_long_wavelengths": 1.52, "electronic_permittivity": 2.31, "refractive_index_at_589_nm": 1.53, "refractive_index_at_589_nm_by_polarisation": {"at 44° from c": 1.53, "at 39° from b": 1.53, "at 45° from a": 1.54}, "birefringence_at_long_wavelengths": 0.011, "birefringence_at_589_nm": 0.011, "abbe_number": 59, "onset_of_direct_absorption_at_1_per_μm_eV": 5.63, "onset_above_band_gap_eV": 0.39, "onset_of_direct_absorption_at_10_per_μm_eV": 6.5, "direct_absorption_at_589_nm_per_μm": 0, "efficiency_of_an_ideal_solar_cell_0.5_μm_thick_by_direct_absorption_percent": 0.0}, "ground_state": {"method": "r²SCAN+rVV10", "program": "dft", "energy_above_hull_meV_per_atom": 0, "magnetic_order": "none"}, "notes_on_the_results": {"notes": ["Every transition is moved up by 1.45 eV, which makes the least direct gap 5.25 eV, as in HSE06. That is also its band gap.", "The transition across r²SCAN+rVV10's least direct gap, at Γ, is forbidden or nearly so: its Kane energy 2|p|²/m is under 0.01 eV. No transition at that point up to 3.0 eV higher has a mean Kane energy of 1 eV.", "Direct absorption that is under 1 per μm, but can still matter in a thick piece, begins at the least direct gap of 5.25 eV.", "Some polarisation reaches 1 per μm at 5.57 eV, and at 5.70 eV all of them do, a spread of 0.13 eV. The first polarisation lies at 53° from a and the last at 28° from b, 83° apart.", "Up to 12 eV, the mean ε₂, smoothed by 0.1 eV, has peaks of 1.5 at 8.7 eV and 0.81 at 10.6 eV.", "Spin–orbit coupling, which is left out, narrows the least direct gap by 0.13 eV, and may move the onsets by as much."]}, "run_times": {"this_property": ["HSE06 single point with band energies (15 atoms, 30 k-points, bands at 7 k-points): 28 s on 16 vCPUs (Intel Xeon).", "r²SCAN+rVV10 single point with independent-particle optics (15 atoms, 90 k-points, 113 bands, k·p interpolation between the k-points): 42 s on 16 vCPUs (Intel Xeon).", "r²SCAN+rVV10 single point with independent-particle optics (15 atoms, 90 k-points, 1 k-point for the optics, 27 empty bands): 17 s on 16 vCPUs (Intel Xeon).", "Together these used 23 vCPU-minutes."]}}